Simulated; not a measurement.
{"material": "amorphous SiO₂/largely crystalline HfO₂ with an oxide layer of 75% Ti and 25% Te", "family": "dipole layers between amorphous silica and largely crystalline hafnia", "design": {"dopant": "Ti", "codopant": "Te", "share": 25}, "added_cations_1e14_per_cm2": {"Te": 1.81, "Ti": 5.44}, "method": "Learned potentials made this structure. NEP89 quenched the two films, and PET-MAD relaxed them, and then, with every mass set to 25 u, melted the middle of the stack at 5000 K, held it at 3200 K for 4.5 ps, cooled it to 1400 K in 9 ps and then to 100 K, and relaxed it. r²SCAN at 500 eV (PAW, Γ point, dipole correction) then relaxed it for up to 12 steps, towards 0.12 eV/Å. Atoms tagged 0 stayed where the potentials put them, and those tagged 2 moved as one body. The undoped stacks' and crystalline oxides' values were calculated beforehand in the DFT code, with the same PAW files. A threshold shift is the vacuum step of a blank, which is the same stack with a layer of HfO₂, less this stack's.", "check_against_measurements": "This method missed its check: for six elements, differences between mean shifts were 0.32 V off, where 0.25 was allowed and predicting no change gives 0.44. That supports a large change's direction, and not its size. The other quantities are unchecked. No measured shift was compared for Te. Measured with Ti alone, in other stacks: about +0.25 V for 1 nm of its oxide (Maeng et al., Applied Physics Letters 96, 082905, 2010).", "limits": "There is no silicon channel, gate metal or fixed charge, and the layer was put at the interface by hand. The potentials have no explicit long-range electrostatics. PET-MAD's energies favour large dipoles more than r²SCAN's do, so it probably exaggerates differences between layers. The slab's free faces can set its gap. The melt's height is fixed by an assumed volume for each oxide, which the added thickness mostly repeats.", "note": "This is one small glass. Its step scatters from glass to glass by 0.6 to 1.2 V, depending on the layer, so only the mean of many is a prediction. A state's shares are as the DFT code divides it among the atoms, and another division would give other shares.", "zero_of_the_shifts": "The blank only adds HfO₂ to HfO₂, which should shift nothing, yet its vacuum step lies 0.26 ± 0.05 V from that of the stack with no layer, for an unknown cause. So the zero of these shifts is unsure by about that much, and those from the blank were mostly more negative than the measured ones.", "threshold_shift_of_all_cells_V": {"mean": -0.373, "standard_error": 0.063, "cells": 126, "mean_from_the_stack_with_no_layer": -0.104}, "r2SCAN": {"vacuum_step_hafnia_less_silica_eV": -1.273, "slab_gap_eV": 3.382, "highest_filled_state_shares": {"O": 0.95, "Si": 0.01, "Hf": 0.03, "Te": 0.01, "Ti": 0.02}, "lowest_empty_state_shares": {"O": 0.19, "Si": 0.01, "Hf": 0.01, "Te": 0.01, "Ti": 0.78}, "threshold_shift_V": 0.499, "largest_force_left_eV_per_angstrom": 0.114, "dopants": {"Te": {"effective_coordination_number": 3.34, "oxygen_bond_angstrom": 1.908, "share_of_its_oxygens_on_Si": 0.33, "share_of_its_oxygens_on_Hf": 0.17}, "Ti": {"effective_coordination_number": 4.73, "oxygen_bond_angstrom": 1.898, "share_of_its_oxygens_on_Si": 0.39, "share_of_its_oxygens_on_Hf": 0.43}}, "Si_O_Si_bridges": 42, "oxygens_on_one_Si": 12, "O_O_bonds": 0}, "structure_from_the_learned_potentials": {"cell_angstrom": [10.5, 10.5, 29.0], "elements": "O O O O O O Si O O O O Si O Si O O O O O O Si Si O O O Si O O Si Si O O Si O O O Si Si O O O Si O Si O Si O O O O O Si Si Si O O Si Si O Si O Si O Si O O O Si O O O Si O O O Hf O O O Hf Hf Hf O O O Hf Hf O O O O O O O O O O O Hf O O Hf O Hf O Hf O O Hf Hf O O Hf O O Hf Hf Hf O O O O O Hf Hf Hf O O O O O O Hf O O O Hf Hf O O Hf Hf O O O Te O O O O O Ti O Ti Ti O O Ti O Ti Ti Te O O O O O O", "tags": "100011010110110101000100011010111101001101001011100110001101101100100010121122221211212212122221111112212112212121122112222121111212211211122212111111111111111111111111", "positions_angstrom": [[0.813, 6.283, 13.46], [0.661, 9.747, 8.108], [6.392, 0.08, 5.843], [7.056, 6.276, 7.733], [8.574, 1.291, 11.836], [6.595, 4.443, 9.617], [3.548, 4.322, 8.355], [0.274, 1.862, 12.651], [1.014, 5.761, 5.485], [1.975, 8.701, 10.057], [5.21, 8.763, 12.957], [2.032, 4.522, 5.784], [4.348, 6.7, 11.716], [6.296, 9.039, 9.807], [0.21, 8.219, 5.99], [8.562, 1.871, 9.328], [8.786, 9.761, 6.833], [3.619, 5.34, 9.595], [6.623, 9.384, 8.258], [3.448, 2.837, 9.002], [7.683, 5.137, 8.664], [3.287, 9.664, 10.123], [4.848, 4.446, 7.386], [6.923, 8.059, 5.908], [3.56, 4.6, 5.132], [10.132, 6.59, 9.459], [4.962, 4.165, 11.615], [0.083, 6.417, 7.897], [0.508, 9.292, 9.661], [8.781, 2.547, 7.858], [4.688, 8.944, 9.833], [2.47, 4.902, 11.969], [8.155, 7.994, 16.305], [0.957, 6.834, 16.431], [0.452, 0.403, 5.73], [10.32, 4.356, 12.118], [10.4, 6.648, 6.286], [6.131, 1.59, 6.411], [0.718, 6.194, 10.592], [6.566, 6.499, 13.17], [1.228, 3.154, 5.335], [0.953, 5.469, 12.035], [7.602, 1.926, 6.97], [0.953, 1.858, 6.296], [9.855, 8.169, 9.704], [5.069, 4.354, 5.779], [8.765, 5.785, 9.685], [6.634, 7.778, 10.819], [6.274, 2.098, 10.664], [2.431, 1.623, 6.906], [10.278, 2.245, 7.35], [10.054, 0.533, 12.165], [7.618, 1.237, 10.498], [3.51, 1.493, 8.098], [5.62, 2.829, 5.459], [5.017, 1.381, 7.564], [5.742, 7.414, 12.149], [6.39, 3.679, 11.047], [8.871, 6.285, 5.8], [3.839, 5.248, 11.204], [0.079, 10.399, 10.768], [7.275, 6.494, 6.141], [3.34, 10.294, 11.598], [7.111, 5.844, 14.558], [2.263, 4.556, 7.396], [8.531, 4.134, 7.726], [7.156, 10.215, 10.491], [10.399, 9.663, 6.663], [6.222, 5.468, 5.387], [3.064, 0.186, 8.907], [4.639, 2.606, 15.632], [7.186, 9.444, 6.722], [5.593, 1.654, 18.163], [4.063, 10.328, 23.855], [0.546, 9.427, 20.048], [9.232, 8.364, 19.698], [9.3, 2.682, 21.854], [7.56, 7.888, 23.81], [7.565, 10.331, 23.858], [5.811, 3.929, 23.438], [5.829, 2.876, 19.745], [7.562, 1.271, 22.333], [5.676, 4.266, 17.949], [7.566, 1.571, 19.951], [4.061, 2.636, 23.805], [0.56, 0.473, 18.604], [4.066, 6.516, 22.332], [9.313, 0.152, 22.044], [3.831, 0.092, 16.503], [4.06, 5.079, 23.863], [9.319, 10.02, 18.346], [2.306, 2.675, 21.853], [0.566, 5.075, 23.868], [9.308, 7.929, 21.852], [5.815, 0.153, 22.041], [7.453, 4.124, 19.877], [7.998, 9.61, 16.217], [3.996, 6.768, 20.258], [2.39, 2.994, 19.734], [7.622, 6.837, 20.187], [0.774, 4.156, 19.935], [5.815, 9.181, 23.43], [5.808, 2.679, 21.85], [4.117, 5.582, 18.631], [7.561, 5.08, 23.867], [9.422, 3.293, 19.81], [9.434, 5.073, 18.72], [0.556, 2.633, 23.808], [9.31, 3.93, 23.442], [5.845, 8.242, 19.739], [5.814, 5.4, 22.048], [3.439, 8.191, 15.206], [7.562, 6.519, 22.338], [4.025, 9.293, 19.933], [7.943, 4.233, 16.87], [2.316, 9.178, 23.431], [0.566, 6.513, 22.335], [7.398, 0.354, 18.174], [9.026, 2.959, 14.501], [2.322, 7.925, 21.846], [7.555, 2.637, 23.811], [4.07, 7.886, 23.803], [9.314, 5.403, 22.055], [2.244, 8.212, 19.75], [4.062, 1.267, 22.33], [0.804, 5.522, 18.106], [10.097, 1.063, 15.964], [7.518, 9.389, 19.93], [0.57, 1.621, 20.243], [0.571, 7.884, 23.802], [9.818, 10.004, 13.386], [2.314, 5.397, 22.045], [9.313, 9.182, 23.435], [4.071, 1.533, 20.221], [0.564, 6.907, 19.762], [0.564, 10.324, 23.861], [7.482, 5.57, 18.426], [4.046, 0.274, 18.529], [5.76, 6.79, 18.329], [2.311, 0.149, 22.042], [0.562, 1.265, 22.335], [2.312, 3.929, 23.438], [2.34, 1.601, 18.25], [5.815, 7.928, 21.846], [3.825, 0.46, 13.942], [3.178, 1.468, 15.466], [0.009, 4.531, 16.255], [2.125, 9.527, 18.105], [6.272, 4.532, 14.993], [7.534, 1.863, 16.594], [6.998, 6.982, 15.763], [6.294, 3.275, 16.394], [5.796, 9.63, 18.158], [10.335, 6.103, 15.007], [2.201, 8.3, 16.46], [4.139, 4.09, 20.025], [8.519, 7.45, 17.825], [9.286, 2.918, 16.307], [9.814, 2.286, 18.128], [9.84, 9.961, 15.236], [9.253, 3.078, 12.742], [3.371, 9.212, 13.299], [2.717, 7.036, 18.08], [9.455, 7.852, 15.325], [2.494, 4.406, 18.082], [8.706, 5.588, 14.373], [1.075, 9.442, 15.596], [7.63, 3.793, 12.05]]}, "structure_after_r2SCAN": {"cell_angstrom": [10.5, 10.5, 29.0], "elements": "O O O O O O Si O O O O Si O Si O O O O O O Si Si O O O Si O O Si Si O O Si O O O Si Si O O O Si O Si O Si O O O O O Si Si Si O O Si Si O Si O Si O Si O O O Si O O O Si O O O Hf O O O Hf Hf Hf O O O Hf Hf O O O O O O O O O O O Hf O O Hf O Hf O Hf O O Hf Hf O O Hf O O Hf Hf Hf O O O O O Hf Hf Hf O O O O O O Hf O O O Hf Hf O O Hf Hf O O O Te O O O O O Ti O Ti Ti O O Ti O Ti Ti Te O O O O O O", "tags": "100011010110110101000100011010111101001101001011100110001101101100100010121122221211212212122221111112212112212121122112222121111212211211122212111111111111111111111111", "positions_angstrom": [[1.126, 6.708, 13.291], [0.661, 9.747, 8.108], [6.392, 0.08, 5.843], [7.056, 6.276, 7.733], [8.638, 1.34, 11.848], [6.592, 4.441, 9.606], [3.548, 4.322, 8.355], [0.38, 2.242, 12.152], [1.014, 5.761, 5.485], [1.997, 8.715, 10.083], [5.389, 8.895, 12.752], [2.032, 4.522, 5.784], [4.506, 6.699, 11.735], [6.318, 9.074, 9.795], [0.21, 8.219, 5.99], [8.569, 1.897, 9.338], [8.786, 9.761, 6.833], [3.68, 5.347, 9.594], [6.623, 9.384, 8.258], [3.448, 2.837, 9.002], [7.683, 5.137, 8.664], [3.302, 9.691, 10.128], [4.848, 4.446, 7.386], [6.923, 8.059, 5.908], [3.56, 4.6, 5.132], [10.14, 6.605, 9.448], [5.002, 4.162, 11.638], [0.083, 6.417, 7.897], [0.538, 9.298, 9.654], [8.781, 2.547, 7.858], [4.71, 8.976, 9.872], [2.542, 4.973, 11.958], [8.6, 8.505, 16.128], [1.38, 7.262, 16.29], [0.452, 0.403, 5.73], [10.355, 4.755, 12.305], [10.4, 6.648, 6.286], [6.131, 1.59, 6.411], [0.819, 6.212, 10.48], [6.853, 6.739, 13.089], [1.228, 3.154, 5.335], [1.095, 5.697, 11.994], [7.602, 1.926, 6.97], [0.953, 1.858, 6.296], [9.875, 8.182, 9.734], [5.069, 4.354, 5.779], [8.782, 5.784, 9.682], [6.715, 7.764, 10.683], [6.318, 2.116, 10.732], [2.431, 1.623, 6.906], [10.278, 2.245, 7.35], [10.219, 0.804, 11.98], [7.657, 1.258, 10.537], [3.51, 1.493, 8.098], [5.62, 2.829, 5.459], [5.017, 1.381, 7.564], [5.888, 7.484, 12.065], [6.428, 3.701, 11.051], [8.871, 6.285, 5.8], [3.926, 5.282, 11.202], [0.129, 10.499, 10.653], [7.275, 6.494, 6.141], [3.348, 10.405, 11.561], [7.458, 6.297, 14.523], [2.263, 4.556, 7.396], [8.531, 4.134, 7.726], [7.182, 10.242, 10.49], [10.399, 9.663, 6.663], [6.222, 5.468, 5.387], [3.064, 0.186, 8.907], [5.399, 2.853, 15.214], [7.186, 9.444, 6.722], [6.057, 2.268, 17.924], [4.568, 10.892, 23.677], [1.05, 9.98, 19.865], [9.732, 8.888, 19.531], [9.805, 3.245, 21.676], [8.065, 8.452, 23.632], [8.07, 10.894, 23.68], [6.316, 4.493, 23.26], [6.312, 3.436, 19.582], [8.067, 1.834, 22.155], [6.167, 4.799, 17.843], [8.024, 2.109, 19.792], [4.566, 3.199, 23.627], [1.043, 1.026, 18.38], [4.571, 7.079, 22.154], [9.818, 0.715, 21.866], [4.327, 0.59, 16.312], [4.565, 5.642, 23.685], [9.815, 10.506, 18.175], [2.811, 3.239, 21.675], [1.071, 5.638, 23.69], [9.813, 8.493, 21.674], [6.32, 0.716, 21.863], [7.949, 4.672, 19.745], [8.511, 10.121, 16.043], [4.513, 7.337, 20.085], [2.882, 3.515, 19.558], [8.121, 7.374, 20.011], [1.272, 4.7, 19.764], [6.32, 9.744, 23.252], [6.314, 3.242, 21.672], [4.607, 6.112, 18.491], [8.066, 5.643, 23.689], [9.912, 3.852, 19.657], [9.923, 5.621, 18.546], [1.061, 3.196, 23.63], [9.815, 4.493, 23.264], [6.334, 8.787, 19.566], [6.319, 5.963, 21.87], [3.944, 8.518, 15.185], [8.068, 7.082, 22.16], [4.496, 9.85, 19.724], [8.434, 4.635, 16.777], [2.821, 9.741, 23.252], [1.072, 7.076, 22.157], [7.935, 0.873, 18.058], [9.353, 3.165, 14.393], [2.827, 8.488, 21.668], [8.06, 3.2, 23.632], [4.575, 8.449, 23.625], [9.819, 5.966, 21.877], [2.721, 8.778, 19.589], [4.567, 1.83, 22.152], [1.306, 6.038, 17.989], [10.782, 1.476, 15.998], [8.026, 9.916, 19.789], [1.08, 2.165, 20.055], [1.076, 8.447, 23.624], [10.277, 10.461, 13.346], [2.819, 5.961, 21.867], [9.818, 9.745, 23.257], [4.59, 2.081, 20.027], [1.049, 7.44, 19.635], [1.069, 10.888, 23.683], [7.967, 6.087, 18.268], [4.539, 0.825, 18.322], [6.247, 7.325, 18.169], [2.816, 0.713, 21.864], [1.067, 1.828, 22.157], [2.817, 4.492, 23.26], [2.835, 2.118, 18.079], [6.32, 8.491, 21.668], [4.381, 0.666, 13.728], [3.846, 1.886, 15.11], [0.457, 4.936, 16.062], [2.587, 10.03, 17.888], [6.621, 5.05, 15.08], [8.082, 2.282, 16.508], [7.392, 7.559, 15.59], [6.794, 3.669, 16.356], [6.307, 10.203, 18.016], [10.718, 6.526, 14.885], [2.649, 8.713, 16.357], [4.62, 4.644, 19.892], [8.968, 7.966, 17.644], [9.8, 3.35, 16.171], [10.266, 2.794, 18.01], [10.365, 10.418, 15.162], [9.375, 3.324, 12.624], [3.652, 9.452, 13.287], [3.136, 7.517, 17.964], [9.908, 8.307, 15.173], [2.998, 4.913, 17.922], [9.051, 6.014, 14.368], [1.598, 9.808, 15.345], [7.697, 3.909, 12.005]]}, "run_times": ["melt and quench of 2 cells with the learned potential PET-MAD, 64 runs (168 atoms): 2,744 to 5,994 s each on 4 vCPUs (AMD EPYC, Intel Xeon).", "r²SCAN relaxation, 128 runs (168 atoms): 97 to 1,153 s each on 16 vCPUs (AMD EPYC, Intel Xeon).", "HSE06 single point, 4 runs (168 atoms): 422 to 689 s each on 16 vCPUs (AMD EPYC, Intel Xeon)."]}